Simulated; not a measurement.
{"material": "TiN(001) on In₂O₃(110) (bixbyite structure)", "family": "metal films on oxides and halides", "design": {"metal": "TiN(001)", "substrate": "In2O3(110)"}, "interface": "TiN(001) on In₂O₃(110) (bixbyite structure)", "metal_structure": "rock salt", "model": "A clean film on a clean face, at 0 K. It is strained to a common cell with at least six of its atoms to a layer, and never to a smaller one or a multiple of that, even where the two lattices match, so it usually meets the face at many different sites. The work of adhesion is the work to part them, or twice the metal's surface energy if that is less. The contact angle follows from it by the Young–Dupré equation.", "method": "r²SCAN+rVV10 with PAW at 450 eV, in the DFT code. The learned potential PET-MAD searched for the face's reconstruction and the film's placing, and DFT relaxed the lowest that it found, with the ceramic's lower half held and the film's outer layers rigid. There is no dipole correction. Each material's crystal and surface energy, and an insulator's band edges, were calculated once beforehand, and aren't among this design's timed runs.", "check_against_measurements": {"summary": "The work of adhesion was compared with published wetting, mostly read at second hand (Harding 1970, Ogino 1973, Li 1992, Gladkikh 2015, and others). Nearly all is of liquid drops, whose works were divided by 0.78, the median ratio of the liquids' measured tensions to the calculated surface energies. On 46 pairs, changes were 0.73 J/m² off, against 0.84 for predicting none, but changes of substrate alone were no better than predicting none, and Fe, Co and Ni on silica came out about 1 J/m² too low. So the least change is supported only for a change of metal. A single contact angle, fitted to all pairs, does better, at 0.60. Pairs that reacted in the laboratory were left out, though some are allowed here, such as Ti on MgO. The angle was not scored, and the height and the barrier are unchecked. Three pairs that were found later, on Y₂O₃ and BaTiO₃, were missed by 0.4 to 0.6 J/m², and leave those figures nearly as they are. Only 16 of the listed crystals were compared, so the rest are unchecked, as are films of Sb, Bi and compounds.", "properties": {"work of adhesion": {"bar": "missed, with an error in a change of 0.73 J/m² where at most 0.45 was allowed, and 73% of signs right where 80% were needed", "least_change_taken_as_resolved": "0.8 J/m²"}}, "failed": {"a work of adhesion's change between two substrates": "an error in a change of 0.68 J/m², against a bar of 0.45 and 0.60 for predicting no change"}}, "warnings": ["A barrier below about 1 eV may be no barrier at all, since r²SCAN's Fermi level stops near its own conduction edge, which lies up to 0.8 eV below HSE06's.", "The film is perfectly ordered, and none of its elements is let gather at a face. Its contact angle is only formal."], "caution": "Some of these results are doubtful; see the notes after them.", "work_of_adhesion_J_per_m2": 1.86, "work_to_part_J_per_m2": 1.86, "work_to_part_before_sides_relax_J_per_m2": 4.18, "work_to_part_by_PET_MAD_J_per_m2": 1.41, "contact_angle_degrees": 87, "metal_surface_energy_J_per_m2": 1.78, "ceramic_surface_energy_mean_of_both_faces_J_per_m2": 1.53, "first_layer_above_highest_ceramic_atom_angstrom": 1.91, "first_layer_to_nearest_ceramic_atom": {"N–O": {"least_angstrom": 2.72, "mean_angstrom": 2.87}, "N–In": {"least_angstrom": 2.32, "mean_angstrom": 3.12}, "Ti–O": {"least_angstrom": 1.75, "mean_angstrom": 2.46}, "Ti–In": {"least_angstrom": 2.77, "mean_angstrom": 3.16}}, "in_the_top_angstrom_of_a_cell_of_the_bare_face": "6 O and 4 In", "area_angstrom2": 145.1, "film_principal_strains": [0.0617, -0.0432], "angle_as_laid_between_film_shortest_in_plane_bond_and_face_shortest_repeat_degrees": 0.0, "k_mesh": [3, 2, 1], "electron_barrier_with_HSE06_edges_eV": -0.52, "ceramic_HSE06_gap_on_its_mesh_eV": 2.65, "barrier_range_over_the_middle_atoms_eV": 0.73, "barrier_definition": "The bulk's HSE06 conduction edge, lined up on the electrostatic potential at the slab's middle atoms, less the slab's r²SCAN+rVV10 Fermi level. The range is the span of those atoms' line-ups. That span is between single sites of a thin, relaxed slab, and isn't the mean's error. In 173 test designs the innermost atoms alone moved the mean by at most about 0.25 eV.", "bulk_HSE06_and_r2SCAN_edges_seconds_on_16_CPUs": 905, "structure_relaxed_by_PET_MAD": {"cell_angstrom": [[8.772, 0.0, 0.0], [2.924, 16.54, 0.0], [0.0, 0.0, 32.721]], "elements": ["O", "O", "O", "O", "In", "In", "O", "O", "In", "In", "In", "In", "O", "O", "In", "In", "O", "O", "O", "O", "In", "In", "O", "O", "O", "O", "O", "O", "In", "In", "In", "In", "O", "O", "O", "O", "O", "O", "In", "In", "O", "O", "O", "O", "In", "In", "O", "O", "In", "In", "In", "In", "O", "O", "In", "In", "O", "O", "O", "O", "In", "In", "O", "O", "O", "O", "O", "O", "In", "In", "In", "In", "O", "O", "O", "O", "O", "O", "In", "In", "O", "O", "O", "O", "In", "In", "O", "O", "In", "In", "In", "In", "O", "O", "In", "In", "O", "O", "O", "O", "In", "In", "O", "O", "O", "O", "O", "O", "In", "In", "In", "In", "O", "O", "O", "O", "O", "O", "In", "In", "O", "O", "O", "O", "In", "In", "O", "O", "In", "In", "In", "In", "O", "O", "In", "In", "O", "O", "O", "O", "In", "In", "O", "O", "O", "O", "O", "O", "In", "In", "In", "In", "O", "O", "O", "O", "O", "O", "In", "In", "Ti", "Ti", "Ti", "Ti", "Ti", "Ti", "Ti", "Ti", "Ti", "Ti", "Ti", "Ti", "Ti", "Ti", "Ti", "Ti", "N", "N", "N", "N", "N", "N", "N", "N", "N", "N", "N", "N", "N", "N", "N", "N", "Ti", "Ti", "Ti", "Ti", "Ti", "Ti", "Ti", "Ti", "Ti", "Ti", "Ti", "Ti", "Ti", "Ti", "Ti", "Ti", "N", "N", "N", "N", "N", "N", "N", "N", "N", "N", "N", "N", "N", "N", "N", "N", "Ti", "Ti", "Ti", "Ti", "Ti", "Ti", "Ti", "Ti", "Ti", "Ti", "Ti", "Ti", "Ti", "Ti", "Ti", "Ti", "N", "N", "N", "N", "N", "N", "N", "N", "N", "N", "N", "N", "N", "N", "N", "N", "Ti", "Ti", "Ti", "Ti", "Ti", "Ti", "Ti", "Ti", "Ti", "Ti", "Ti", "Ti", "Ti", "Ti", "Ti", "Ti", "N", "N", "N", "N", "N", "N", "N", "N", "N", "N", "N", "N", "N", "N", "N", "N"], "positions_angstrom": [[6.474, 0.1, 5.5], [3.55, 8.37, 5.5], [3.742, 2.054, 5.558], [9.59, 10.324, 5.558], [1.669, 1.827, 5.794], [7.517, 10.097, 5.794], [6.102, 5.756, 5.714], [3.178, 14.026, 5.714], [7.3, 16.518, 5.914], [10.224, 8.248, 5.914], [7.316, 4.133, 5.922], [4.392, 12.403, 5.922], [8.435, 2.392, 5.707], [5.511, 10.662, 5.707], [4.131, 6.4, 6.093], [9.979, 14.67, 6.093], [2.006, 6.178, 6.046], [7.853, 14.448, 6.046], [8.055, 8.102, 6.023], [5.131, 16.372, 6.023], [7.132, 1.166, 7.237], [4.208, 9.436, 7.237], [8.353, 5.175, 7.426], [5.429, 13.445, 7.426], [1.941, 2.932, 7.524], [7.789, 11.202, 7.524], [6.291, 3.176, 7.482], [3.367, 11.446, 7.482], [4.176, 2.817, 7.577], [10.024, 11.087, 7.577], [7.106, 6.943, 7.495], [4.182, 15.213, 7.495], [3.883, 4.915, 7.729], [9.731, 13.185, 7.729], [5.008, 0.78, 7.808], [2.084, 9.05, 7.808], [5.048, 7.526, 7.733], [10.895, 15.795, 7.733], [1.675, 5.075, 7.827], [7.523, 13.345, 7.827], [4.986, 16.536, 9.02], [7.91, 8.266, 9.02], [8.08, 1.842, 9.082], [5.156, 10.112, 9.082], [7.514, 3.982, 9.168], [4.59, 12.252, 9.168], [2.256, 6.555, 9.336], [8.103, 14.825, 9.336], [1.457, 2.078, 9.428], [7.304, 10.348, 9.428], [4.402, 6.202, 9.388], [10.25, 14.472, 9.388], [6.542, 5.849, 9.417], [3.618, 14.119, 9.417], [4.179, 0.147, 9.639], [10.027, 8.417, 9.639], [3.604, 2.296, 9.661], [9.452, 10.566, 9.661], [0.834, 4.162, 9.713], [6.682, 12.432, 9.713], [7.118, 7.364, 10.9], [4.194, 15.634, 10.9], [3.786, 4.893, 11.02], [9.634, 13.163, 11.02], [6.711, 3.374, 11.035], [3.787, 11.644, 11.035], [4.91, 7.481, 11.066], [10.757, 15.751, 11.066], [7.508, 1.314, 11.177], [4.584, 9.584, 11.177], [1.66, 5.449, 11.177], [7.508, 13.719, 11.177], [5.421, 0.905, 11.279], [2.497, 9.175, 11.279], [0.954, 1.244, 11.336], [6.802, 9.514, 11.336], [9.199, 7.261, 11.34], [6.275, 15.531, 11.34], [4.584, 2.961, 11.419], [10.432, 11.231, 11.419], [9.478, 4.295, 12.702], [6.532, 12.48, 12.683], [6.837, 6.294, 12.772], [3.868, 14.436, 12.67], [4.604, 6.095, 12.726], [10.412, 14.315, 12.693], [3.357, 1.976, 12.921], [9.196, 10.135, 12.991], [7.326, 4.184, 12.973], [4.38, 12.356, 12.973], [4.376, 0.016, 12.898], [1.478, 8.252, 12.982], [2.524, 6.376, 13.102], [8.323, 14.605, 13.056], [1.279, 2.242, 13.163], [7.108, 10.439, 13.25], [7.829, 2.109, 13.212], [4.913, 10.245, 13.3], [5.189, 4.09, 13.32], [2.228, 12.247, 13.378], [1.282, 5.29, 14.564], [7.086, 13.565, 14.506], [5.428, 1.064, 14.465], [2.521, 9.24, 14.723], [4.963, 6.926, 14.732], [10.699, 15.285, 14.561], [9.254, 7.331, 14.79], [6.23, 15.613, 14.554], [7.152, 6.93, 14.854], [4.137, 15.222, 14.635], [4.234, 2.915, 14.732], [10.006, 11.039, 14.819], [0.938, 0.785, 14.721], [6.774, 9.077, 15.096], [7.928, 4.878, 15.046], [4.974, 13.118, 14.962], [2.077, 3.383, 15.006], [7.903, 11.656, 14.999], [7.525, 0.951, 14.924], [4.607, 9.08, 15.047], [5.147, 4.055, 16.424], [10.667, 12.383, 16.449], [2.331, 5.855, 16.41], [7.948, 14.418, 16.35], [1.746, 8.022, 16.415], [7.443, 16.498, 16.079], [8.137, 2.303, 16.573], [5.076, 10.711, 16.736], [4.51, 6.073, 16.707], [10.168, 14.511, 16.523], [1.469, 1.982, 16.51], [7.276, 10.472, 16.714], [3.695, 1.812, 16.473], [9.368, 9.827, 16.633], [7.233, 4.132, 16.974], [4.039, 12.623, 16.761], [6.665, 6.402, 17.046], [3.526, 14.704, 16.703], [3.85, 8.124, 16.922], [6.602, 0.014, 16.624], [4.304, 2.871, 18.198], [9.922, 11.226, 18.237], [0.025, 0.422, 18.97], [7.627, 9.031, 18.779], [10.159, 7.127, 18.675], [7.56, 17.201, 18.822], [2.15, 2.935, 18.635], [7.835, 12.029, 18.113], [1.851, 5.035, 18.342], [7.553, 14.088, 18.386], [6.842, 0.798, 18.47], [4.23, 9.6, 18.386], [8.474, 4.87, 18.654], [5.649, 14.748, 18.92], [4.008, 5.011, 18.759], [9.537, 14.866, 18.774], [6.36, 2.843, 18.794], [3.594, 12.686, 18.803], [8.031, 6.993, 18.491], [4.605, 16.182, 17.833], [16.12, 17.144, 20.667], [11.823, 17.137, 20.804], [9.331, 19.316, 20.815], [13.738, 19.261, 20.72], [11.348, 21.285, 20.802], [8.927, 23.4, 21.069], [15.764, 21.398, 20.758], [13.359, 23.517, 20.797], [10.808, 25.569, 20.65], [15.406, 25.478, 21.032], [13.076, 27.486, 21.019], [10.642, 29.497, 21.106], [17.365, 27.51, 21.064], [15.112, 29.507, 20.528], [9.775, 14.985, 20.717], [14.151, 15.042, 20.841], [13.956, 17.155, 20.835], [9.567, 17.156, 20.85], [15.929, 19.271, 20.824], [11.562, 19.251, 20.865], [9.155, 21.361, 20.878], [15.552, 23.443, 20.884], [13.531, 21.369, 20.799], [11.098, 23.438, 20.82], [17.565, 25.452, 20.966], [13.2, 25.483, 20.925], [10.783, 27.513, 20.966], [17.253, 29.516, 20.962], [15.195, 27.537, 21.02], [12.843, 29.542, 20.923], [7.582, 15.034, 20.885], [11.966, 15.016, 20.906], [7.55, 15.13, 23.001], [11.938, 15.086, 22.976], [9.552, 17.169, 22.946], [13.95, 17.18, 22.971], [11.57, 19.245, 22.962], [9.18, 21.29, 22.994], [15.923, 19.248, 22.949], [13.544, 21.32, 22.943], [11.188, 23.39, 22.978], [15.512, 23.369, 23.011], [13.167, 25.433, 23.024], [10.845, 27.468, 23.055], [17.586, 25.44, 23.06], [15.171, 27.541, 23.058], [12.872, 29.591, 23.027], [17.181, 29.602, 23.042], [16.135, 17.179, 22.933], [11.753, 17.167, 22.957], [9.358, 19.237, 22.94], [13.75, 19.251, 22.906], [11.368, 21.314, 22.922], [8.978, 23.37, 23.013], [15.739, 21.315, 22.937], [13.352, 23.384, 22.938], [10.995, 25.435, 22.972], [15.38, 25.452, 23.028], [13.011, 27.509, 23.027], [10.647, 29.571, 23.031], [17.39, 27.512, 23.029], [15.029, 29.586, 23.016], [9.745, 15.104, 22.942], [14.127, 15.11, 22.965], [16.121, 17.175, 25.108], [11.736, 17.175, 25.108], [9.36, 19.243, 25.108], [13.746, 19.243, 25.108], [11.37, 21.31, 25.108], [8.994, 23.378, 25.108], [15.756, 21.31, 25.108], [13.38, 23.378, 25.108], [11.005, 25.445, 25.108], [15.39, 25.445, 25.108], [13.015, 27.513, 25.108], [10.639, 29.58, 25.108], [17.401, 27.513, 25.108], [15.025, 29.58, 25.108], [9.725, 15.108, 25.108], [14.111, 15.108, 25.108], [13.928, 17.175, 25.108], [9.543, 17.175, 25.108], [15.939, 19.243, 25.108], [11.553, 19.243, 25.108], [9.177, 21.31, 25.108], [15.573, 23.378, 25.108], [13.563, 21.31, 25.108], [11.187, 23.378, 25.108], [17.583, 25.445, 25.108], [13.198, 25.445, 25.108], [10.822, 27.513, 25.108], [17.218, 29.58, 25.108], [15.208, 27.513, 25.108], [12.832, 29.58, 25.108], [7.533, 15.108, 25.108], [11.918, 15.108, 25.108], [7.532, 15.108, 27.221], [11.918, 15.108, 27.221], [9.543, 17.175, 27.221], [13.928, 17.175, 27.221], [11.553, 19.243, 27.221], [9.177, 21.31, 27.221], [15.939, 19.243, 27.221], [13.563, 21.31, 27.221], [11.187, 23.378, 27.221], [15.573, 23.378, 27.221], [13.198, 25.445, 27.221], [10.822, 27.513, 27.221], [17.583, 25.445, 27.221], [15.208, 27.513, 27.221], [12.832, 29.58, 27.221], [17.218, 29.58, 27.221], [16.121, 17.175, 27.221], [11.736, 17.175, 27.221], [9.36, 19.243, 27.221], [13.746, 19.243, 27.221], [11.37, 21.31, 27.221], [8.994, 23.378, 27.221], [15.756, 21.31, 27.221], [13.38, 23.378, 27.221], [11.005, 25.445, 27.221], [15.39, 25.445, 27.221], [13.015, 27.513, 27.221], [10.639, 29.58, 27.221], [17.401, 27.513, 27.221], [15.025, 29.58, 27.221], [9.725, 15.108, 27.221], [14.111, 15.108, 27.221]]}, "structure_relaxed_by_DFT": {"cell_angstrom": [[8.772, 0.0, 0.0], [2.924, 16.54, 0.0], [0.0, 0.0, 32.721]], "elements": ["O", "O", "O", "O", "In", "In", "O", "O", "In", "In", "In", "In", "O", "O", "In", "In", "O", "O", "O", "O", "In", "In", "O", "O", "O", "O", "O", "O", "In", "In", "In", "In", "O", "O", "O", "O", "O", "O", "In", "In", "O", "O", "O", "O", "In", "In", "O", "O", "In", "In", "In", "In", "O", "O", "In", "In", "O", "O", "O", "O", "In", "In", "O", "O", "O", "O", "O", "O", "In", "In", "In", "In", "O", "O", "O", "O", "O", "O", "In", "In", "O", "O", "O", "O", "In", "In", "O", "O", "In", "In", "In", "In", "O", "O", "In", "In", "O", "O", "O", "O", "In", "In", "O", "O", "O", "O", "O", "O", "In", "In", "In", "In", "O", "O", "O", "O", "O", "O", "In", "In", "O", "O", "O", "O", "In", "In", "O", "O", "In", "In", "In", "In", "O", "O", "In", "In", "O", "O", "O", "O", "In", "In", "O", "O", "O", "O", "O", "O", "In", "In", "In", "In", "O", "O", "O", "O", "O", "O", "In", "In", "Ti", "Ti", "Ti", "Ti", "Ti", "Ti", "Ti", "Ti", "Ti", "Ti", "Ti", "Ti", "Ti", "Ti", "Ti", "Ti", "N", "N", "N", "N", "N", "N", "N", "N", "N", "N", "N", "N", "N", "N", "N", "N", "Ti", "Ti", "Ti", "Ti", "Ti", "Ti", "Ti", "Ti", "Ti", "Ti", "Ti", "Ti", "Ti", "Ti", "Ti", "Ti", "N", "N", "N", "N", "N", "N", "N", "N", "N", "N", "N", "N", "N", "N", "N", "N", "Ti", "Ti", "Ti", "Ti", "Ti", "Ti", "Ti", "Ti", "Ti", "Ti", "Ti", "Ti", "Ti", "Ti", "Ti", "Ti", "N", "N", "N", "N", "N", "N", "N", "N", "N", "N", "N", "N", "N", "N", "N", "N", "Ti", "Ti", "Ti", "Ti", "Ti", "Ti", "Ti", "Ti", "Ti", "Ti", "Ti", "Ti", "Ti", "Ti", "Ti", "Ti", "N", "N", "N", "N", "N", "N", "N", "N", "N", "N", "N", "N", "N", "N", "N", "N"], "positions_angstrom": [[6.474, 0.1, 5.5], [3.55, 8.37, 5.5], [3.742, 2.054, 5.558], [9.59, 10.324, 5.558], [1.669, 1.827, 5.794], [7.517, 10.097, 5.794], [6.102, 5.756, 5.714], [3.178, 14.026, 5.714], [7.3, 16.518, 5.914], [10.224, 8.248, 5.914], [7.316, 4.133, 5.922], [4.392, 12.403, 5.922], [8.435, 2.392, 5.707], [5.511, 10.662, 5.707], [4.131, 6.4, 6.093], [9.979, 14.67, 6.093], [2.006, 6.178, 6.046], [7.853, 14.448, 6.046], [8.055, 8.102, 6.023], [5.131, 16.372, 6.023], [7.132, 1.166, 7.237], [4.208, 9.436, 7.237], [8.353, 5.175, 7.426], [5.429, 13.445, 7.426], [1.941, 2.932, 7.524], [7.789, 11.202, 7.524], [6.291, 3.176, 7.482], [3.367, 11.446, 7.482], [4.176, 2.817, 7.577], [10.024, 11.087, 7.577], [7.106, 6.943, 7.495], [4.182, 15.213, 7.495], [3.883, 4.915, 7.729], [9.731, 13.185, 7.729], [5.008, 0.78, 7.808], [2.084, 9.05, 7.808], [5.048, 7.526, 7.733], [10.895, 15.795, 7.733], [1.675, 5.075, 7.827], [7.523, 13.345, 7.827], [4.986, 16.536, 9.02], [7.91, 8.266, 9.02], [8.08, 1.842, 9.082], [5.156, 10.112, 9.082], [7.514, 3.982, 9.168], [4.59, 12.252, 9.168], [2.256, 6.555, 9.336], [8.103, 14.825, 9.336], [1.457, 2.078, 9.428], [7.304, 10.348, 9.428], [4.402, 6.202, 9.388], [10.25, 14.472, 9.388], [6.542, 5.849, 9.417], [3.618, 14.119, 9.417], [4.179, 0.147, 9.639], [10.027, 8.417, 9.639], [3.604, 2.296, 9.661], [9.452, 10.566, 9.661], [0.834, 4.162, 9.713], [6.682, 12.432, 9.713], [7.118, 7.364, 10.9], [4.194, 15.634, 10.9], [3.786, 4.893, 11.02], [9.634, 13.163, 11.02], [6.711, 3.374, 11.035], [3.787, 11.644, 11.035], [4.91, 7.481, 11.066], [10.757, 15.751, 11.066], [7.508, 1.314, 11.177], [4.584, 9.584, 11.177], [1.66, 5.449, 11.177], [7.508, 13.719, 11.177], [5.421, 0.905, 11.279], [2.497, 9.175, 11.279], [0.954, 1.244, 11.336], [6.802, 9.514, 11.336], [9.199, 7.261, 11.34], [6.275, 15.531, 11.34], [4.584, 2.961, 11.419], [10.432, 11.231, 11.419], [9.474, 4.288, 12.685], [6.538, 12.481, 12.672], [6.837, 6.288, 12.755], [3.87, 14.443, 12.661], [4.606, 6.095, 12.739], [10.417, 14.31, 12.705], [3.353, 1.968, 12.906], [9.199, 10.144, 12.977], [7.324, 4.178, 12.989], [4.384, 12.354, 12.984], [4.379, 0.015, 12.912], [1.48, 8.255, 13.002], [2.519, 6.368, 13.074], [8.328, 14.605, 13.04], [1.277, 2.241, 13.178], [7.111, 10.433, 13.27], [7.826, 2.094, 13.202], [4.915, 10.241, 13.288], [5.182, 4.077, 13.302], [2.229, 12.246, 13.366], [1.278, 5.298, 14.555], [7.097, 13.557, 14.507], [5.424, 1.066, 14.473], [2.527, 9.231, 14.709], [4.962, 6.914, 14.723], [10.701, 15.287, 14.556], [9.254, 7.326, 14.796], [6.235, 15.611, 14.556], [7.151, 6.921, 14.857], [4.143, 15.228, 14.643], [4.229, 2.913, 14.729], [10.014, 11.034, 14.826], [0.938, 0.787, 14.74], [6.784, 9.061, 15.086], [7.923, 4.866, 15.032], [4.974, 13.132, 14.951], [2.071, 3.385, 14.97], [7.9, 11.646, 14.999], [7.522, 0.945, 14.926], [4.612, 9.075, 15.049], [5.146, 4.029, 16.39], [10.683, 12.388, 16.431], [2.341, 5.837, 16.382], [7.958, 14.408, 16.333], [1.759, 8.018, 16.445], [7.439, 16.496, 16.104], [8.139, 2.314, 16.541], [5.074, 10.717, 16.698], [4.508, 6.056, 16.711], [10.17, 14.516, 16.537], [1.46, 2.026, 16.523], [7.292, 10.437, 16.739], [3.646, 1.794, 16.45], [9.401, 9.838, 16.626], [7.222, 4.126, 16.99], [4.051, 12.633, 16.768], [6.662, 6.37, 17.036], [3.527, 14.718, 16.698], [3.874, 8.123, 16.926], [6.6, 0.024, 16.624], [4.293, 2.858, 18.177], [9.923, 11.256, 18.221], [0.037, 0.451, 18.926], [7.572, 9.04, 18.713], [10.159, 7.137, 18.611], [7.549, 17.21, 18.79], [2.136, 2.925, 18.592], [7.848, 12.026, 18.117], [1.855, 5.039, 18.326], [7.554, 14.077, 18.37], [6.835, 0.804, 18.473], [4.324, 9.612, 18.365], [8.488, 4.86, 18.643], [5.646, 14.763, 18.888], [4.001, 4.992, 18.726], [9.552, 14.864, 18.757], [6.353, 2.85, 18.758], [3.584, 12.726, 18.797], [8.034, 6.991, 18.473], [4.591, 16.18, 17.832], [16.079, 17.127, 20.657], [11.843, 17.168, 20.769], [9.324, 19.329, 20.791], [13.737, 19.261, 20.702], [11.357, 21.264, 20.768], [8.915, 23.391, 21.02], [15.768, 21.396, 20.744], [13.364, 23.522, 20.791], [10.775, 25.584, 20.59], [15.432, 25.464, 20.988], [13.091, 27.479, 20.974], [10.635, 29.494, 21.045], [17.346, 27.515, 21.025], [15.115, 29.51, 20.52], [9.831, 14.979, 20.682], [14.124, 15.034, 20.796], [13.958, 17.148, 20.809], [9.569, 17.158, 20.837], [15.928, 19.271, 20.804], [11.563, 19.252, 20.85], [9.147, 21.36, 20.858], [15.552, 23.436, 20.857], [13.521, 21.367, 20.777], [11.1, 23.446, 20.786], [17.562, 25.452, 20.951], [13.205, 25.482, 20.892], [10.783, 27.507, 20.941], [17.251, 29.516, 20.939], [15.187, 27.522, 20.99], [12.842, 29.539, 20.902], [7.569, 15.044, 20.874], [11.953, 15.029, 20.882], [7.558, 15.135, 22.952], [11.929, 15.096, 22.954], [9.549, 17.176, 22.897], [13.949, 17.175, 22.95], [11.57, 19.246, 22.94], [9.183, 21.289, 22.961], [15.916, 19.242, 22.909], [13.542, 21.318, 22.902], [11.206, 23.403, 22.929], [15.499, 23.362, 22.976], [13.148, 25.434, 22.975], [10.871, 27.463, 23.013], [17.61, 25.438, 23.02], [15.154, 27.537, 23.015], [12.9, 29.593, 22.986], [17.156, 29.605, 23.01], [16.128, 17.181, 22.882], [11.749, 17.17, 22.907], [9.356, 19.242, 22.896], [13.746, 19.25, 22.862], [11.362, 21.32, 22.876], [8.979, 23.37, 22.958], [15.739, 21.311, 22.895], [13.359, 23.382, 22.897], [10.99, 25.44, 22.919], [15.38, 25.449, 22.978], [13.011, 27.511, 22.983], [10.646, 29.574, 22.965], [17.391, 27.517, 22.975], [15.03, 29.583, 22.953], [9.739, 15.105, 22.892], [14.128, 15.108, 22.914], [16.119, 17.177, 25.054], [11.734, 17.177, 25.054], [9.358, 19.244, 25.054], [13.744, 19.244, 25.054], [11.368, 21.312, 25.054], [8.992, 23.379, 25.054], [15.754, 21.312, 25.054], [13.378, 23.379, 25.054], [11.002, 25.447, 25.054], [15.388, 25.447, 25.054], [13.013, 27.514, 25.054], [10.637, 29.582, 25.054], [17.398, 27.514, 25.054], [15.023, 29.582, 25.054], [9.723, 15.109, 25.054], [14.109, 15.109, 25.054], [13.926, 17.177, 25.054], [9.541, 17.177, 25.054], [15.937, 19.244, 25.054], [11.551, 19.244, 25.054], [9.175, 21.312, 25.054], [15.571, 23.379, 25.054], [13.561, 21.312, 25.054], [11.185, 23.379, 25.054], [17.581, 25.447, 25.054], [13.196, 25.447, 25.054], [10.82, 27.514, 25.054], [17.216, 29.582, 25.054], [15.206, 27.514, 25.054], [12.83, 29.582, 25.054], [7.53, 15.109, 25.054], [11.916, 15.109, 25.054], [7.53, 15.109, 27.166], [11.916, 15.109, 27.166], [9.541, 17.177, 27.166], [13.926, 17.177, 27.166], [11.551, 19.244, 27.166], [9.175, 21.312, 27.166], [15.937, 19.244, 27.166], [13.561, 21.312, 27.166], [11.185, 23.379, 27.166], [15.571, 23.379, 27.166], [13.195, 25.447, 27.166], [10.82, 27.514, 27.166], [17.581, 25.447, 27.166], [15.206, 27.514, 27.166], [12.83, 29.582, 27.166], [17.216, 29.582, 27.166], [16.119, 17.177, 27.166], [11.734, 17.177, 27.166], [9.358, 19.244, 27.166], [13.744, 19.244, 27.166], [11.368, 21.312, 27.166], [8.992, 23.379, 27.166], [15.754, 21.312, 27.166], [13.378, 23.379, 27.166], [11.002, 25.447, 27.166], [15.388, 25.447, 27.166], [13.013, 27.514, 27.166], [10.637, 29.582, 27.166], [17.398, 27.514, 27.166], [15.023, 29.582, 27.166], [9.723, 15.109, 27.166], [14.109, 15.109, 27.166]]}, "notes_on_the_results": {"known_limit": "The size of a negative barrier is unsure. Such a value says only that this method finds no barrier, with r²SCAN+rVV10's Fermi level above even HSE06's bulk conduction edge. Electrons can then enter the ceramic and bend its bands over 1 to 3 nm, so the value depends on the depth at which it's read, which here is the middle of a thin slab. On TiO₂ and titanates, and less so on NaTaO₃ and WO₃, a negative value may come more from the line-up than from bending, as it depends on which atoms place the edge. Which atoms place the edge correctly wasn't established.", "warnings": ["The ceramic's highest atom, from which the height is taken, is one O that stands 0.42 Å higher than the top of the bare face. It needn't have risen alone."]}, "run_times": ["search of a film's placings with PET-MAD (288 atoms): 345 s on 16 vCPUs (AMD EPYC).", "r²SCAN+rVV10 relaxation of a slab (288 atoms): 436 s on 60 vCPUs (AMD EPYC).", "r²SCAN+rVV10 relaxation of a slab, 6 runs (128 to 160 atoms): 78 to 4,862 s each on 16 vCPUs (AMD EPYC, Intel Xeon).", "r²SCAN+rVV10 levels of a slab (288 atoms): 203 s on 60 vCPUs (AMD EPYC)."]}